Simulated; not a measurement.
{"formula": "Nb6VGa", "space_group": "Pm-3", "property": "magnetocrystalline anisotropy and orbital moments", "method": {"name": "r²SCAN with spin–orbit coupling, by second variation with a local stand-in for r²SCAN's exchange–correlation kernel in the spins' response", "program": "dft", "known_error": "We haven't tested its orbital moments against measurements."}, "notes": ["Orbital moments are means over a site's atoms, within atomic spheres, in second variation, and positive where parallel to the atom's spin.", "The finest k-mesh has 250 points, with 85 empty bands and a smearing of 0.1 eV.", "The remaining notes are on the crystal's structure and ground state.", "r²SCAN can give a metal moments that are too large, or that the real one lacks, and can choose the wrong order."], "structure": {"cell": {"a": 5.165}, "sites": [["Nb", "6f", 0.2449, 0, 0.5], ["V", "1a", 0, 0, 0], ["Ga", "1b", 0.5, 0.5, 0.5]], "relaxed_in": "r²SCAN", "starting_structure": "a calculated one from the Alexandria database"}, "values": {"anisotropy_constant_MJ_per_m3": null, "spin_magnetisation_T": 0.11, "orbital_moments_μB": {"spins along a": {"V": -0.039}}}, "ground_state": {"method": "r²SCAN", "program": "dft", "energy_above_hull_meV_per_atom": 12, "magnetic_order": "ferromagnetic"}, "notes_on_the_results": {"notes": ["Spin–orbit coupling is added to the collinear state by second variation. In r²SCAN the spin moments within atomic spheres are V 1.24 μB.", "The crystal and its order are cubic, so to second order in the coupling no direction is favoured. The fourth-order constant that is left isn't calculated. In a metal it is usually some hundredths of a MJ/m³, but can be much more where an atom has a large orbital moment."]}, "run_times": {"this_property": ["r²SCAN single point with force-theorem magnetic anisotropy (8 atoms, 250 k-points, spin-polarised): 56 s on 4 vCPUs (AMD EPYC)."]}}